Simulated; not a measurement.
{"material": "RhSn₂ on ZnO(000-1)", "family": "contacts to zinc oxide and gallium oxide", "design": {"semiconductor": "ZnO", "face": "(000-1)", "contact": "RhSn2"}, "name": "RhSn₂ on ZnO(000-1)", "semiconductor": "ZnO", "semiconductor_face": "(000-1)", "contact": "RhSn2", "contact_structure": "relaxed from COD 1523795", "contact_space_group": "I4/mcm", "spin": "none, so any magnetic order is left out", "terminating_element": null, "segregated_element": null, "method": "Periodic cells of alternating semiconductor and contact, each with two interfaces and its own orientation of the contact, which takes the strain. The learned potential PET-MAD chose each cell's endings and arrangement. Our DFT code then relaxed all but the semiconductor's middle in r²SCAN (PAW, 480 eV). A barrier joins r²SCAN's Fermi level to the bulk's HSE06 band edges through the electrostatic potential in that middle, with spin–orbit coupling in the valence edge. It is the named face's, and the interface energy is the mean of that face's and the opposite one's. The interface energy is against the bulk semiconductor and the strained contact, whose strain energy is the learned potential's, at the chemical potentials given, which are in the middle of any range that is left free, and against the pure element for any added atoms. That with no reservoir has each cell at the potentials that favour it least, of those that the two crystals allow. A relaxation has settled once its forces are under 0.12 eV/Å and the next step promises under 0.03 eV, or once they are under 0.35 eV/Å and two steps have gained under 0.03 eV.", "check_against_measurements": {"summary": "This method failed its comparison with measurements on such contacts. Against published electron barriers of 28 contacts on ZnO and β-Ga₂O₃, it was 0.57 eV off (root mean square), and 0.28 eV too low on average. The difference between two contacts was 0.75 eV off, which is worse than the 0.25 eV of predicting none, as it makes barriers vary with the metal far more than measured ones do. Compounds and interface energies are unchecked. That comparison came before the search was made to favour stoichiometric faces, and a rerun of most of its cases was still worse than predicting none. The calculated gaps of ZnO and β-Ga₂O₃ are only 2.50 and 4.19 eV, against a measured 3.35 (as quoted in Allen's thesis, University of Canterbury, 2008) and 4.88 (as quoted by Mock et al., Physical Review B 96, 245205, 2017), so hole barriers are probably too low. So these values are this method's, and aren't known to be a real contact's.", "properties": {}}, "notes": ["on this polar face the barrier is rough, as the potential's slope in the semiconductor's middle is followed in a straight line to the face", "every interface is clean and at 0 K; the search lets the outer 3 to 4 Å of each crystal mix, which for a reactive metal can take up most or all of the contact, as that may be only 11 Å thick", "the search is short and can miss the lowest arrangement, and the barriers have no image lowering or band bending", "the k-mesh is shifted to leave out the zone's centre, so states at a band's very edge aren't sampled; a negative barrier means that the Fermi level lies in the band, and its size is rough", "VASP supplied the band edges' small steps from the k-mesh to the true extrema, and the spin–orbit shift", "in choosing the cells, any more or less O than a stoichiometric face has was priced at whichever end of the semiconductor's range of chemical potentials favours it least", "the search could add or remove outer atoms, so the element that meets the contact needn't be the one that usually ends this face"], "caution": "Some of these results are doubtful; see the notes after them.", "electron_barrier_eV": 0.32, "hole_barrier_eV": 2.18, "hse06_band_gap_eV": 2.5, "interface_energy_J_per_m2": 1.01, "interface_energy_with_no_reservoir_J_per_m2": 1.13, "values_are": "means over the cells", "cells_without_a_result": 0, "barrier_standard_error_eV": 0.19, "barrier_standard_error_is": "from the 0.27 eV by which such a contact's cells usually scatter", "chemical_potentials_against_the_elements_eV": {"Zn": -1.64, "O": -1.64, "Rh": -0.66, "Sn": -0.33}, "cells": [{"contact_face": "(100)", "contact_strains_percent": [0.7, -1.9], "area_angstrom2": 36.3, "formula": "O36Rh10Sn18Zn36", "electron_barrier_eV": 0.29, "hole_barrier_eV": 2.2, "interface_energy_J_per_m2": 1.12, "rough_electron_barrier_at_the_opposite_face_eV": -0.29, "k_mesh": [6, 4, 1], "largest_force_eV_per_angstrom": 0.119, "relaxation_settled": true, "thickest_mixed_layer_angstrom": 0.0, "contact_atoms": 28, "contact_atoms_over_3.6_angstrom_from_the_semiconductors": 20, "structure_from_the_learned_potential": {"lattice_angstrom": [[4.858, 2.805, 0.0], [-3.239, 5.61, 0.0], [0.724, -3.31, 39.229]], "species": ["Sn", "Sn", "Rh", "Rh", "Sn", "Sn", "Sn", "Sn", "Zn", "Zn", "Zn", "Zn", "O", "O", "O", "O", "Zn", "Zn", "Zn", "Zn", "O", "O", "O", "O", "Zn", "Zn", "Zn", "Zn", "O", "O", "O", "O", "Zn", "Zn", "Zn", "Zn", "O", "O", "O", "O", "Zn", "Zn", "Zn", "Zn", "O", "O", "O", "O", "Zn", "Zn", "Zn", "Zn", "O", "O", "O", "O", "Zn", "Zn", "Zn", "Zn", "O", "O", "O", "O", "Zn", "Zn", "Zn", "Zn", "O", "O", "O", "O", "Zn", "Zn", "Zn", "Zn", "O", "O", "O", "O", "Rh", "Rh", "Sn", "Sn", "Rh", "Rh", "Sn", "Sn", "Sn", "Sn", "Rh", "Rh", "Sn", "Sn", "Sn", "Sn", "Rh", "Rh", "Sn", "Sn"], "cartesian_positions_angstrom": [[0.777, 4.378, -16.22], [-0.662, 1.257, -16.223], [-1.552, 5.616, -15.319], [0.87, 7.033, -15.318], [1.822, 2.572, -13.902], [-1.715, 3.084, -13.894], [-0.032, 0.198, -13.239], [0.158, 5.473, -13.233], [0.018, 5.611, -10.625], [0.005, 0.02, -10.626], [3.231, 5.644, -10.858], [1.639, 2.792, -10.836], [1.655, 6.553, -10.072], [3.202, 3.786, -10.16], [-1.599, 6.578, -10.072], [0.012, 3.694, -10.155], [1.636, 6.547, -8.071], [-1.612, 6.562, -8.07], [0.004, 3.72, -8.137], [3.223, 3.762, -8.139], [1.626, 2.823, -7.513], [3.254, 5.612, -7.512], [1.606, 8.433, -7.532], [0.006, 5.595, -7.532], [-1.614, 2.806, -5.513], [0.002, 5.606, -5.525], [-0.004, 0.006, -5.525], [1.622, 2.811, -5.516], [1.62, 6.549, -4.925], [1.621, 0.936, -4.926], [3.24, 3.743, -4.915], [0.003, 3.742, -4.916], [1.619, 6.545, -2.929], [1.619, 0.935, -2.929], [3.239, 3.74, -2.929], [0.0, 3.74, -2.929], [-1.619, 2.805, -2.296], [0.0, 5.61, -2.296], [0.0, 0.0, -2.296], [1.619, 2.805, -2.296], [-1.619, 2.805, -0.316], [0.0, 5.61, -0.316], [0.0, 0.0, -0.316], [1.619, 2.805, -0.316], [1.619, 6.545, 0.316], [1.619, 0.935, 0.316], [3.239, 3.74, 0.316], [0.0, 3.74, 0.316], [1.619, 6.545, 2.296], [1.619, 0.935, 2.296], [3.239, 3.74, 2.296], [0.0, 3.74, 2.296], [-1.619, 2.805, 2.929], [0.0, 5.61, 2.929], [0.0, 0.0, 2.929], [1.619, 2.805, 2.929], [-1.62, 2.798, 4.907], [-0.004, 5.61, 4.898], [0.001, -0.009, 4.898], [1.616, 2.803, 4.906], [1.616, 6.539, 5.539], [1.615, 0.93, 5.539], [3.244, 3.731, 5.534], [-0.003, 3.744, 5.534], [1.605, 0.926, 7.511], [1.611, 6.526, 7.512], [3.262, 3.71, 7.508], [-0.008, 3.764, 7.508], [3.241, 5.593, 8.109], [1.612, 2.805, 8.109], [-0.014, 5.628, 8.184], [1.633, 8.385, 8.184], [-1.566, 2.74, 10.067], [1.599, 2.866, 10.067], [1.635, 8.338, 10.168], [-0.05, 5.646, 10.168], [-0.03, 3.769, 10.656], [3.258, 3.683, 10.659], [1.656, 6.458, 10.796], [1.571, 0.993, 10.798], [3.281, 3.617, 12.838], [-0.074, 3.825, 12.837], [1.969, 5.856, 12.864], [1.203, 1.566, 12.866], [-0.033, 6.522, 14.509], [-2.458, 5.112, 14.51], [3.332, 3.503, 15.356], [-0.149, 3.926, 15.354], [1.457, 1.138, 16.526], [1.721, 6.29, 16.526], [-0.838, 2.308, 17.516], [1.589, 3.715, 17.515], [-0.724, 4.91, 18.597], [3.9, 2.517, 18.596], [2.273, 5.328, 19.727], [0.901, 2.097, 19.729], [-0.033, 6.522, 20.795], [-2.455, 5.11, 20.798], [3.336, 3.497, 21.812], [-0.152, 3.932, 21.814]]}, "structure_relaxed_in_r2scan": {"lattice_angstrom": [[4.858, 2.805, 0.0], [-3.239, 5.61, 0.0], [0.718, -3.32, 39.231]], "species": ["Sn", "Sn", "Rh", "Rh", "Sn", "Sn", "Sn", "Sn", "Zn", "Zn", "Zn", "Zn", "O", "O", "O", "O", "Zn", "Zn", "Zn", "Zn", "O", "O", "O", "O", "Zn", "Zn", "Zn", "Zn", "O", "O", "O", "O", "Zn", "Zn", "Zn", "Zn", "O", "O", "O", "O", "Zn", "Zn", "Zn", "Zn", "O", "O", "O", "O", "Zn", "Zn", "Zn", "Zn", "O", "O", "O", "O", "Zn", "Zn", "Zn", "Zn", "O", "O", "O", "O", "Zn", "Zn", "Zn", "Zn", "O", "O", "O", "O", "Zn", "Zn", "Zn", "Zn", "O", "O", "O", "O", "Rh", "Rh", "Sn", "Sn", "Rh", "Rh", "Sn", "Sn", "Sn", "Sn", "Rh", "Rh", "Sn", "Sn", "Sn", "Sn", "Rh", "Rh", "Sn", "Sn"], "cartesian_positions_angstrom": [[0.794, 4.362, -16.184], [-0.672, 1.29, -16.184], [-1.56, 5.632, -15.297], [0.871, 7.032, -15.298], [1.835, 2.552, -13.952], [-1.72, 3.1, -13.948], [-0.025, 0.173, -13.221], [0.147, 5.485, -13.219], [0.013, 5.612, -10.638], [0.008, 0.01, -10.638], [3.224, 5.648, -10.894], [1.644, 2.774, -10.886], [1.658, 6.542, -10.061], [3.194, 3.788, -10.176], [-1.602, 6.58, -10.062], [0.018, 3.677, -10.174], [1.637, 6.54, -8.083], [-1.616, 6.563, -8.082], [0.005, 3.71, -8.175], [3.215, 3.761, -8.175], [1.626, 2.824, -7.505], [3.258, 5.607, -7.504], [1.596, 8.431, -7.53], [0.002, 5.583, -7.53], [-1.613, 2.804, -5.522], [0.001, 5.602, -5.536], [-0.007, 0.006, -5.536], [1.622, 2.812, -5.522], [1.618, 6.548, -4.922], [1.62, 0.934, -4.922], [3.24, 3.742, -4.907], [0.003, 3.741, -4.907], [1.619, 6.545, -2.929], [1.619, 0.935, -2.929], [3.239, 3.74, -2.929], [0.0, 3.74, -2.929], [-1.619, 2.805, -2.296], [0.0, 5.61, -2.296], [0.0, 0.0, -2.296], [1.619, 2.805, -2.296], [-1.619, 2.805, -0.316], [0.0, 5.61, -0.316], [0.0, 0.0, -0.316], [1.619, 2.805, -0.316], [1.619, 6.545, 0.316], [1.619, 0.935, 0.316], [3.239, 3.74, 0.316], [0.0, 3.74, 0.316], [1.619, 6.545, 2.296], [1.619, 0.935, 2.296], [3.239, 3.74, 2.296], [0.0, 3.74, 2.296], [-1.619, 2.805, 2.929], [0.0, 5.61, 2.929], [0.0, 0.0, 2.929], [1.619, 2.805, 2.929], [-1.617, 2.798, 4.911], [-0.003, 5.612, 4.9], [0.003, -0.009, 4.9], [1.617, 2.806, 4.911], [1.618, 6.539, 5.531], [1.616, 0.932, 5.531], [3.246, 3.73, 5.53], [-0.002, 3.747, 5.53], [1.606, 0.928, 7.504], [1.611, 6.528, 7.504], [3.266, 3.707, 7.506], [-0.01, 3.771, 7.506], [3.24, 5.591, 8.089], [1.609, 2.807, 8.089], [-0.014, 5.634, 8.175], [1.638, 8.382, 8.175], [-1.566, 2.738, 10.05], [1.595, 2.873, 10.05], [1.647, 8.336, 10.164], [-0.048, 5.661, 10.164], [-0.035, 3.78, 10.638], [3.263, 3.678, 10.638], [1.663, 6.455, 10.797], [1.57, 1.006, 10.797], [3.281, 3.625, 12.845], [-0.072, 3.821, 12.845], [1.961, 5.864, 12.861], [1.208, 1.558, 12.861], [-0.034, 6.521, 14.525], [-2.459, 5.112, 14.525], [3.334, 3.495, 15.366], [-0.157, 3.932, 15.366], [1.466, 1.121, 16.56], [1.712, 6.306, 16.56], [-0.838, 2.308, 17.523], [1.588, 3.716, 17.521], [-0.723, 4.913, 18.631], [3.901, 2.514, 18.631], [2.277, 5.324, 19.744], [0.899, 2.101, 19.744], [-0.033, 6.522, 20.83], [-2.458, 5.111, 20.834], [3.33, 3.505, 21.823], [-0.15, 3.923, 21.823]]}}, {"contact_face": "(110)", "contact_strains_percent": [6.8, -1.9], "area_angstrom2": 27.3, "formula": "O27Rh6Sn13Zn27", "electron_barrier_eV": 0.35, "hole_barrier_eV": 2.15, "interface_energy_J_per_m2": 0.91, "rough_electron_barrier_at_the_opposite_face_eV": -0.36, "k_mesh": [6, 6, 1], "largest_force_eV_per_angstrom": 0.074, "relaxation_settled": true, "thickest_mixed_layer_angstrom": 0.0, "contact_atoms": 19, "contact_atoms_over_3.6_angstrom_from_the_semiconductors": 15, "structure_from_the_learned_potential": {"lattice_angstrom": [[4.858, 2.805, 0.0], [-4.858, 2.805, 0.0], [1.601, 0.928, 39.134]], "species": ["Sn", "Sn", "Sn", "Zn", "Zn", "Zn", "O", "O", "O", "Zn", "Zn", "Zn", "O", "O", "O", "Zn", "Zn", "Zn", "O", "O", "O", "Zn", "Zn", "Zn", "O", "O", "O", "Zn", "Zn", "Zn", "O", "O", "O", "Zn", "Zn", "Zn", "O", "O", "O", "Zn", "Zn", "Zn", "O", "O", "O", "Zn", "Zn", "Zn", "O", "O", "O", "Zn", "Zn", "Zn", "O", "O", "O", "Sn", "Sn", "Rh", "Rh", "Sn", "Sn", "Sn", "Sn", "Rh", "Rh", "Sn", "Sn", "Sn", "Sn", "Rh", "Rh"], "cartesian_positions_angstrom": [[-1.6, 2.808, -14.589], [1.624, 2.853, -13.461], [0.058, 5.571, -13.459], [-0.006, 0.023, -10.814], [1.626, 2.804, -10.812], [-1.616, 2.817, -10.499], [0.02, 3.762, -10.128], [3.234, 3.737, -10.107], [1.605, 0.948, -10.105], [0.02, 3.758, -8.105], [3.239, 3.728, -8.091], [1.604, 0.95, -8.09], [-1.614, 2.814, -7.55], [0.0, 0.005, -7.505], [1.619, 2.813, -7.505], [-1.618, 2.808, -5.534], [0.0, 0.002, -5.502], [1.619, 2.808, -5.502], [1.625, 0.936, -4.924], [-1.619, 0.944, -4.924], [-0.004, 3.741, -4.923], [1.619, 0.935, -2.929], [-1.619, 0.935, -2.929], [0.0, 3.74, -2.929], [-1.619, 2.805, -2.296], [0.0, 0.0, -2.296], [1.619, 2.805, -2.296], [-1.619, 2.805, -0.316], [0.0, 0.0, -0.316], [1.619, 2.805, -0.316], [1.619, 0.935, 0.316], [-1.619, 0.935, 0.316], [0.0, 3.74, 0.316], [1.619, 0.935, 2.296], [-1.619, 0.935, 2.296], [0.0, 3.74, 2.296], [-1.619, 2.805, 2.929], [0.0, 0.0, 2.929], [1.619, 2.805, 2.929], [-1.62, 2.801, 4.9], [-0.002, -0.006, 4.9], [1.616, 2.802, 4.9], [1.618, 0.932, 5.537], [-1.62, 0.931, 5.537], [-0.001, 3.736, 5.547], [-3.243, 3.734, 7.502], [3.238, 3.728, 7.502], [0.0, 3.733, 7.515], [-1.63, 2.792, 8.146], [1.626, 2.794, 8.155], [-0.0, 0.002, 8.155], [-1.566, 2.826, 10.104], [1.554, 2.828, 10.121], [-0.0, 5.526, 10.121], [-0.009, 3.725, 10.746], [3.248, 3.712, 10.782], [1.61, 0.941, 10.784], [-1.721, 1.122, 12.868], [-3.111, 3.54, 12.872], [0.009, 0.929, 14.764], [2.437, 2.337, 14.768], [0.009, 3.736, 15.034], [-1.656, 1.018, 16.868], [-3.18, 3.65, 16.865], [0.011, 3.73, 18.181], [0.013, 0.933, 19.091], [2.442, 2.334, 19.091], [-2.423, 2.332, 19.796], [0.785, 2.396, 21.308], [-0.763, 5.076, 21.309], [-2.422, 2.327, 22.798], [2.442, 2.332, 23.492], [0.012, 0.933, 23.494]]}, "structure_relaxed_in_r2scan": {"lattice_angstrom": [[4.858, 2.805, 0.0], [-4.858, 2.805, 0.0], [1.604, 0.921, 39.118]], "species": ["Sn", "Sn", "Sn", "Zn", "Zn", "Zn", "O", "O", "O", "Zn", "Zn", "Zn", "O", "O", "O", "Zn", "Zn", "Zn", "O", "O", "O", "Zn", "Zn", "Zn", "O", "O", "O", "Zn", "Zn", "Zn", "O", "O", "O", "Zn", "Zn", "Zn", "O", "O", "O", "Zn", "Zn", "Zn", "O", "O", "O", "Zn", "Zn", "Zn", "O", "O", "O", "Zn", "Zn", "Zn", "O", "O", "O", "Sn", "Sn", "Rh", "Rh", "Sn", "Sn", "Sn", "Sn", "Rh", "Rh", "Sn", "Sn", "Sn", "Sn", "Rh", "Rh"], "cartesian_positions_angstrom": [[-1.594, 2.809, -14.515], [1.608, 2.86, -13.453], [0.059, 5.568, -13.453], [-0.012, 0.027, -10.821], [1.63, 2.788, -10.818], [-1.615, 2.813, -10.573], [0.017, 3.756, -10.138], [3.228, 3.739, -10.108], [1.61, 0.934, -10.104], [0.017, 3.754, -8.134], [3.237, 3.729, -8.112], [1.606, 0.945, -8.11], [-1.613, 2.812, -7.538], [-0.002, 0.001, -7.504], [1.616, 2.81, -7.504], [-1.618, 2.808, -5.54], [-0.0, 0.001, -5.515], [1.618, 2.807, -5.515], [1.624, 0.934, -4.915], [-1.62, 0.942, -4.914], [-0.004, 3.74, -4.912], [1.619, 0.935, -2.929], [-1.619, 0.935, -2.929], [0.0, 3.74, -2.929], [-1.619, 2.805, -2.296], [0.0, 0.0, -2.296], [1.619, 2.805, -2.296], [-1.619, 2.805, -0.316], [0.0, 0.0, -0.316], [1.619, 2.805, -0.316], [1.619, 0.935, 0.316], [-1.619, 0.935, 0.316], [0.0, 3.74, 0.316], [1.619, 0.935, 2.296], [-1.619, 0.935, 2.296], [0.0, 3.74, 2.296], [-1.619, 2.805, 2.929], [0.0, 0.0, 2.929], [1.619, 2.805, 2.929], [-1.618, 2.802, 4.907], [-0.0, -0.007, 4.906], [1.616, 2.803, 4.906], [1.619, 0.932, 5.53], [-1.62, 0.931, 5.53], [-0.001, 3.736, 5.544], [-3.242, 3.736, 7.504], [3.239, 3.73, 7.504], [0.001, 3.733, 7.525], [-1.631, 2.792, 8.136], [1.628, 2.795, 8.142], [0.001, 0.002, 8.139], [-1.574, 2.823, 10.102], [1.564, 2.831, 10.12], [0.002, 5.535, 10.116], [-0.008, 3.727, 10.71], [3.253, 3.713, 10.76], [1.608, 0.945, 10.76], [-1.71, 1.12, 12.873], [-3.123, 3.548, 12.873], [0.011, 0.924, 14.775], [2.436, 2.335, 14.772], [0.01, 3.734, 15.08], [-1.643, 0.997, 16.883], [-3.192, 3.668, 16.883], [0.01, 3.735, 18.161], [0.011, 0.93, 19.108], [2.44, 2.332, 19.119], [-2.418, 2.332, 19.808], [0.779, 2.416, 21.321], [-0.755, 5.054, 21.321], [-2.42, 2.331, 22.825], [2.444, 2.327, 23.497], [0.008, 0.935, 23.504]]}}], "notes_on_the_results": {"notes": ["at electron barriers under 0.37 eV the Fermi level is inside r²SCAN's own conduction band, whose electrons may hold the barrier up", "the search could add or remove atoms at the chemical potentials given, as if from a reservoir, and the interface energy includes what that gained; had the two crystals been their only source, with pure elements left over, the same cells would give 1.13 J/m², or less if those elements reacted in turn"]}, "run_times": ["structure search with the learned potential PET-MAD, 2 runs (73 to 100 atoms): 364 to 430 s each on 16 vCPUs (AMD EPYC).", "r²SCAN relaxation in our DFT code, 2 runs (73 to 100 atoms): 67 to 70 s each on 16 vCPUs (AMD EPYC).", "r²SCAN single point in our DFT code (100 atoms): 352 s on 16 vCPUs (Intel Xeon).", "r²SCAN single point in our DFT code (73 atoms): 65 s on 16 vCPUs (AMD EPYC)."]}